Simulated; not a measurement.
{"formula": "FePt", "space_group": "P4/mmm", "property": "dilute substitutional solute", "of": {"solute": "Y"}, "method": {"name": "r²SCAN supercell, relaxed in a fixed cell and corrected for its strain", "program": "dft", "known_error": "In pure non-magnetic metals, plain r²SCAN missed 22 measured heats of solution by 0.13 eV on average and up to 0.5, 32 changes of volume by 0.6 Å³ and up to 3.8, with transition metals' the worst, and 18 bindings with a vacancy by 0.07 eV and up to 0.2, and all three heats at saturation were 0.3 to 0.7 eV too high; no compound was checked; no magnet was checked in this functional."}, "notes": ["One atom of Y took the place of one of Fe or Pt in a ferromagnetic supercell of 64 atoms that repeats every 10.7 Å, and the atoms were relaxed in the fixed cell. Each of two unlike sites was calculated.", "No site between the atoms was calculated. Each relaxation kept its starting symmetry, so a lower form with less would have been missed. Zero-point motion and the entropy of vibrations are left out.", "The values leave out spin–orbit coupling.", "The remaining notes are on the crystal's structure and ground state.", "r²SCAN can give a metal moments that are too large, or that the real one lacks, and can choose the wrong order."], "caution": "Some of these results are doubtful; see the notes after them.", "values": {"replaces": "Fe", "heat_of_solution_from_its_element_eV": -1.2, "chemical_potential_of_the_replaced_atom_for_that_heat_from_its_element_eV": -0.43, "heat_of_solution_at_saturation_eV": 1.59, "change_of_volume_Å3_per_solute_atom": 12.8}, "structure": {"cell": {"a": 2.732, "c": 3.726}, "sites": [["Fe", "1a", 0, 0, 0], ["Pt", "1d", 0.5, 0.5, 0.5]], "relaxed_in": "r²SCAN", "starting_structure": "a measured one from the Crystallography Open Database"}, "ground_state": {"method": "r²SCAN", "program": "dft", "energy_above_hull_meV_per_atom": 0, "magnetic_order": "ferromagnetic"}, "notes_on_the_results": {"notes": ["Its heat of solution on Fe is −1.20 eV, counted from hcp Y (space group P6_3/mmc, ferromagnetic in r²SCAN, unlike the real metal; the moments lower it by about 40 meV per atom), so dissolving it gives off heat. That is for the growth of the host that favours the solute most, with a chemical potential, counted from the element at 0 K, of −0.43 eV for Fe, in equilibrium with solid Fe₃Pt₅ from Alexandria. It would be 0.36 eV on Pt, in the growth that favours each. So those differences aren't site preferences. In a growth in which the host is poorest in Fe, the Y prefers the site of Fe to that of Pt by 1.92 eV. In a growth in which the host is poorest in Pt, the Y prefers the site of Fe to that of Pt by 1.20 eV. At saturation the heat on Fe is 1.59 eV, with chemical potentials, counted from the elements at 0 K, of −2.43 eV for Y and −0.07 eV for Fe, in equilibrium with solid Fe₃Pt from Alexandria and solid YPt₂ from our own calculations. That heat depends on how stable solid Fe₃Pt and solid YPt₂ really are, for which only a predicted structure was used. The higher that is, the less dissolves.", "Relaxing moves the nearest atoms: 8 Pt by 0.08 Å outwards on average; 4 Fe by 0.16 Å outwards on average. By the cell's stress and the host's bulk modulus, each atom of Y would swell the crystal by 12.8 Å³, or 92% of a mean atom's volume. For the fixed cell's strain, 0.08 eV has been taken off its energy there. For so large a misfit, larger cells changed the heats by up to 0.2 eV in our tests. The Y has next to no moment. It changes the crystal's net moment by −4.35 μB."]}, "run_times": {"this_property": ["Choice of a supercell: 3 s on 16 vCPUs (Intel Xeon).", "r²SCAN single point, 3 runs (2 atoms, 6,144 k-points, spin-polarised): 12 to 16 s each on 4 vCPUs (AMD EPYC), summing to 43 s.", "r²SCAN single point, 3 runs (64 atoms, 192 k-points, spin-polarised): 2.8 to 3.4 min each on 16 vCPUs (AMD EPYC), summing to 9.5 min.", "r²SCAN relaxation in a fixed cell, 4 runs (64 atoms, 16 k-points, spin-polarised): from 69 s (4 steps) to 95 s (7 steps) on 16 vCPUs (AMD EPYC), summing to 5.4 min.", "Together these used 4.0 vCPU-hours.", "Its runs, timed or not, include those on the perfect crystal, but not any shared ones behind its elements' energies and its competing phases."]}}